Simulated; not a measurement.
{"series": "Reduction of W(VI) with 1 × chloride, at a net charge of q, to W(V), with no proton", "what_changes": "the net charge q, by protons", "about": "These values are gathered from the members' own records, and the series may have further members that aren't given here. A pair of members is compared in the methods that have both. The methods disagree on it if two put it in opposite orders, each by more than any stated margin, and it's otherwise too close to tell if one is within that margin. Signs are counted likewise. A percentage is null where the mean size is within the margin. Agreement between methods doesn't show that they're right.", "quantities": [{"quantity": "standard potential against the hydrogen electrode, in V, with 12 outer waters", "methods_and_checks": ["Single points in def2-TZVPD and SMD water, with any CCSD(T) in a local approximation (DLPNO) and near its basis limit, on B3LYP-D4's structures and vibrations of the lowest forms that a learned potential proposed, at 25 °C. Any CCSD(T) has ωB97M-V's outer waters. All methods share their arrangements, which scatter by about 6 kJ/mol a solute, so small differences between members may be chance. Against 76 potentials that were measured, or follow from measured constants, ωB97M-V's values with 12 outer waters were 0.20 V off on average (34% of their mean size), with a mean error of +0.12. The other methods' average misses were: PBE0-D3(BJ) 0.19, r²SCAN-D4 0.31, CCSD(T) 0.08 (on 12). Between like-charged cases that differ only in the ion or the ligand, the 104 changes were off by 35% of their measured mean size, and 96% of the 83 of 0.2 V or more had the right sign. Within one oxidation state, the 46 changes were off by 14% of their measured mean size, and 100% of the 35 of 0.2 V or more had the right sign. The check of ωB97M-V, whose marks were 0.3 V, 50% and 85%, was passed."], "members": [{"member": "q = 0", "note": "[WO₂Cl(OH)(H₂O)₂] + e⁻ ⇌ [WOCl(OH)₃(H₂O)]⁻.", "ωB97M-V": -0.39, "PBE0-D3(BJ)": -0.49, "r²SCAN-D4": -0.75}, {"member": "q = −1", "note": "[WO₂Cl(OH)₂(H₂O)]⁻ + e⁻ ⇌ [WOCl(OH)₄]²⁻.", "ωB97M-V": -0.87, "PBE0-D3(BJ)": -0.92, "r²SCAN-D4": -1.2}], "agreement": {"margin": 0.05, "all methods": {"on_each_member's_sign": {"agree": 2, "disagree": 0}, "on_each_pair's_order": {"agree": 1, "disagree": 0}}, "PBE0-D3(BJ) against ωB97M-V": {"on_each_member's_sign": {"agree": 2, "disagree": 0}, "on_each_pair's_order": {"agree": 1, "disagree": 0}, "mean_difference": -0.075, "mean_absolute_difference_as_percent_of_the_mean_size": 11.9, "mean_absolute_difference_in_changes_between_members_as_percent_of_their_mean_size": 10.4}, "r²SCAN-D4 against ωB97M-V": {"on_each_member's_sign": {"agree": 2, "disagree": 0}, "on_each_pair's_order": {"agree": 1, "disagree": 0}, "mean_difference": -0.345, "mean_absolute_difference_as_percent_of_the_mean_size": 54.8, "mean_absolute_difference_in_changes_between_members_as_percent_of_their_mean_size": 6.3}}}, {"quantity": "standard potential against the hydrogen electrode, in V, with no outer waters", "methods_and_checks": ["Single points in def2-TZVPD and SMD water, with any CCSD(T) in a local approximation (DLPNO) and near its basis limit, on B3LYP-D4's structures and vibrations of the lowest forms that a learned potential proposed, at 25 °C. Each species' form was chosen by ωB97M-V, allowing for outer waters, and so needn't be its lowest without them, or in another method. Against 76 potentials that were measured, or follow from measured constants, ωB97M-V's values with no outer waters were 0.47 V off on average (83% of their mean size), with a mean error of +0.43. The other methods' average misses were: PBE0-D3(BJ) 0.36, r²SCAN-D4 0.27, LC-ωPBE-D3(BJ) 0.44, CCSD(T) 0.29 (on 12). Between like-charged cases that differ only in the ion or the ligand, the 104 changes were off by 29% of their measured mean size, and 99% of the 83 of 0.2 V or more had the right sign. Within one oxidation state, the 46 changes were off by 18% of their measured mean size, and 100% of the 35 of 0.2 V or more had the right sign. The check of ωB97M-V, whose marks were 0.3 V, 50% and 85%, was missed."], "members": [{"member": "q = 0", "note": "[WO₂Cl(OH)(H₂O)₂] + e⁻ ⇌ [WOCl(OH)₃(H₂O)]⁻.", "ωB97M-V": -0.25, "PBE0-D3(BJ)": -0.5, "r²SCAN-D4": -0.71, "LC-ωPBE-D3(BJ)": -0.33}, {"member": "q = −1", "note": "[WO₂Cl(OH)₂(H₂O)]⁻ + e⁻ ⇌ [WOCl(OH)₄]²⁻.", "ωB97M-V": -1.09, "PBE0-D3(BJ)": -1.39, "r²SCAN-D4": -1.59, "LC-ωPBE-D3(BJ)": -1.19}], "agreement": {"margin": 0.05, "all methods": {"on_each_member's_sign": {"agree": 2, "disagree": 0}, "on_each_pair's_order": {"agree": 1, "disagree": 0}}, "PBE0-D3(BJ) against ωB97M-V": {"on_each_member's_sign": {"agree": 2, "disagree": 0}, "on_each_pair's_order": {"agree": 1, "disagree": 0}, "mean_difference": -0.275, "mean_absolute_difference_as_percent_of_the_mean_size": 41.0, "mean_absolute_difference_in_changes_between_members_as_percent_of_their_mean_size": 6.0}, "r²SCAN-D4 against ωB97M-V": {"on_each_member's_sign": {"agree": 2, "disagree": 0}, "on_each_pair's_order": {"agree": 1, "disagree": 0}, "mean_difference": -0.48, "mean_absolute_difference_as_percent_of_the_mean_size": 71.6, "mean_absolute_difference_in_changes_between_members_as_percent_of_their_mean_size": 4.8}, "LC-ωPBE-D3(BJ) against ωB97M-V": {"on_each_member's_sign": {"agree": 2, "disagree": 0}, "on_each_pair's_order": {"agree": 1, "disagree": 0}, "mean_difference": -0.09, "mean_absolute_difference_as_percent_of_the_mean_size": 13.4, "mean_absolute_difference_in_changes_between_members_as_percent_of_their_mean_size": 2.4}}}]}